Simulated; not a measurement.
{"formula": "BaZn2V2O8", "space_group": "R-3", "property": "spin–orbit splittings at the band edges", "method": {"name": "r²SCAN with spin–orbit coupling", "program": "dft", "known_error": "In our tests on 11 semiconductors with no atom heavier than tellurium, r²SCAN's split-off energies were typically 5% under the measured ones (in Carrier and Wei, arXiv:cond-mat/0403409), while its gaps are usually too narrow, and its spin splittings have had only one test against measurement (Sakano et al., arXiv:1205.3005)."}, "notes": ["The bands, and so the gap, were made self-consistent with spin–orbit coupling, with no atom moved.", "The crystal has an inversion, which with time reversal keeps every level twofold, so no band's spins are split.", "Coordinates of k are in the reciprocal axes of the conventional cell.", "The remaining notes are on the crystal's structure and ground state.", "In our tests on thirteen oxides of pentavalent V, the gap in r²SCAN was from 13% narrower than the measured one to 30% wider, and more often wider."], "structure": {"cell": {"a": 5.072, "c": 22.479}, "sites": [["Ba", "3a", 0, 0, 0], ["Zn", "6c", 0, 0, 0.1724], ["V", "6c", 0, 0, 0.4236], ["O", "6c", 0, 0, 0.3498], ["O", "18f", 0.0006, 0.3482, 0.7799]], "relaxed_in": "r²SCAN", "starting_structure": "a calculated one from the Open Quantum Materials Database"}, "values": {"r²SCAN_gap_without_the_coupling_eV": 3.41, "r²SCAN_gap_with_the_coupling_eV": 3.4, "valence_top_at": "near k = (0.33, 0.33, 0.5)", "conduction_bottom_at": "near k = (0.47, −0.11, 0.75)", "valence_spin_splitting_meV": 0, "valence_spin_splitting_coefficient_α_eV_Å": 0, "conduction_spin_splitting_meV": 0, "conduction_spin_splitting_coefficient_α_eV_Å": 0}, "ground_state": {"method": "r²SCAN", "program": "dft", "energy_above_hull_meV_per_atom": 0, "magnetic_order": "none"}, "notes_on_the_results": {"notes": ["Without the coupling, neither edge is a threefold level that lies clear of the other bands, so no split-off energy is given."]}, "run_times": {"this_property": ["r²SCAN+SOC single point with band energies (13 atoms, 64 k-points, with a search for the band edges over many further k-points): 10 s on 16 vCPUs (AMD EPYC)."]}}